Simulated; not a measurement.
{"formula": "Ca2SbF", "space_group": "Cmce", "property": "surface energy and band edges", "of": {"face": "(1 1 0)", "termination": "F, with Ca at 0.23 Å beneath it as cut"}, "method": {"name": "r²SCAN+rVV10 on a slab, with HSE06 for the band edges that are marked so", "program": "dft", "known_error": "In our tests on ten faces, ionisation energies were on average 0.4 eV off in HSE06 and 0.8 in r²SCAN, and up to 1.1 and 1.7 too low (MgO), and seven faces' affinities 0.3 and 0.4 eV off on average, and up to 0.9 and 1.2; the surface energy is untested."}, "notes": ["The band edges are the crystal's own, and leave out the face's states in the gap.", "The cut breaks 12.1 Ca–Sb (3.20 to 3.45 Å) and 6.1 Ca–F (2.32 to 2.33 Å) bonds per nm², for the two new faces together.", "The slab is bare and stoichiometric. A learned potential (PET-OMat) chose its cut and starting positions, from which r²SCAN+rVV10 relaxed it, with its middle held. A reconstruction may have been missed.", "The values leave out spin–orbit coupling.", "The remaining notes are on the crystal's structure and ground state.", "The gap in r²SCAN+rVV10 is typically 20 to 30% too narrow, by our tests."], "caution": "Some of these results are doubtful; see the notes after them.", "structure": {"cell": {"a": 6.708, "b": 13.406, "c": 8.82}, "sites": [["Ca", "8e", 0.25, 0.1541, 0.25], ["Ca", "8f", 0, 0.1148, 0.6081], ["Sb", "8f", 0, 0.1668, 0.9416], ["F", "8f", 0, 0.0569, 0.3593]], "relaxed_in": "r²SCAN+rVV10", "starting_structure": "a calculated one from the Alexandria database", "slab": {"atoms": 48, "thickness_A": 18.0, "surface_cell": {"a": 7.5, "b": 8.82, "gamma": 90.0}}}, "values": {"surface_energy_J_per_m2": 0.88, "ionisation_energy_eV": 3.2, "electron_affinity_eV": 1.99, "ionisation_energy_hse06_eV": 3.27, "electron_affinity_hse06_eV": 1.66, "gap_at_face_eV": 0.78, "empty_surface_states_below_conduction_bottom_eV": 0.44, "tensile_surface_stress_averaged_over_directions_N_per_m": 0.1, "outer_atoms_move_out_from_slab_middle_A": {"F": -0.2}}, "ground_state": {"method": "r²SCAN+rVV10", "program": "dft", "energy_above_hull_meV_per_atom": 83, "magnetic_order": "none"}, "notes_on_the_results": {"notes": ["The surface stress isn't converged with thickness: a thinner slab gives -0.1 N/m.", "Another cut of this face gives 0.83 J/m²."]}, "run_times": {"this_property": ["The learned potential PET-OMat, first guess at the structure, which DFT may not use (16 atoms): 9 s on 4 vCPUs (AMD EPYC).", "The learned potential PET-OMat, screening and relaxations of candidate slabs, 3 runs (at most 128 atoms): from 44 s (1 face) to 4.7 min (14 faces) on 16 vCPUs, summing to 6.8 min.", "r²SCAN+rVV10 relaxation in a fixed cell, 10 runs (cell with vacuum): from 14 s (32 atoms, 6 k-points, 5 steps) to 39 s (48 atoms, 6 k-points, 5 steps) on 16 vCPUs (AMD EPYC), summing to 4.2 min.", "r²SCAN+rVV10 single point, 14 runs: from 7 s (16 atoms, 100 k-points) to 52 s (32 atoms, 9 k-points, cell with vacuum) on 16 vCPUs, summing to 4.5 min.", "r²SCAN+rVV10 single point, 5 runs: from 11 s (16 atoms, 45 k-points) to 64 s (16 atoms, 80 k-points) on 4 vCPUs, summing to 3.5 min.", "r²SCAN+rVV10 single point with band energies, 5 runs (48 atoms, cell with vacuum): from 34 s (25 k-points, bands at 13 k-points) to 62 s (20 k-points, bands at 20 k-points) on 16 vCPUs (AMD EPYC), summing to 3.8 min.", "r²SCAN+rVV10 single point with band energies, 2 runs (16 atoms, bands at 1 k-point): 6 s (3×3×3 k-mesh) and 8 s (45 k-points) on 4 vCPUs (AMD EPYC).", "HSE06 single point with band energies (16 atoms, 45 k-points, bands at 2 k-points): 18 s on 16 vCPUs (AMD EPYC).", "HSE06 single point, 5 runs (32 atoms, cell with vacuum): from 31 s to 1.7 min (both of those: 4 k-points) on 16 vCPUs, summing to 4.5 min.", "Together these used 6.7 vCPU-hours.", "These runs were for 5 cuts of its faces together."]}}